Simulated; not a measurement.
{"formula": "CaLa2As2", "space_group": "P4/mbm", "property": "orbital make-up of the electronic states", "method": {"name": "r²SCAN+rVV10, with Löwdin's projections of the states", "program": "our DFT code", "known_error": "In our tests on 61 crystals, our DFT code and VASP agreed within 0.05 eV on a centre and 1 point on a share nine times in ten, but another choice of orbitals often changes a share by 10 to 60% of itself, and typically moves a centre by 0.1 eV, or by 0.3 for an early metal's d and 0.7 for a metal's p."}, "notes": ["Our DFT code projects the states on free atoms' orbitals, made orthogonal by Löwdin's method, and our own script averages over energy, so counts and shares are approximate.", "A shell's centre is the mean energy of the middle 80% of its filled states, over all its element's atoms, and its marks are the means around their 10% and 90% points. Its count includes its share of the bonds, so a formally empty shell has one too.", "Energies are from the Fermi level, and states are counted down to −12 eV, or −17 for La 5d, As 4s and As 4p. A shell may have gaps between its marks, so its centre is a mean and needn't be a level. Weight in a distant band can pull a mark far out, and the centre too.", "Densities of states are of both spins, and are converged to about 5%, except beside narrow peaks and in dips. Those at the Fermi level are averaged over about 0.1 eV, so beside a steep edge they take in its tail.", "The rest of the states lies in shells that aren't named, such as most elements' outer s, or in no orbital, as between the atoms. Most metals' empty p shells aren't projected on, so their neighbours' counts and shares take in part of that weight.", "The empty d shell of Ca is projected on for the shares, and not for the counts.", "The d shells of Ca and La are wide enough to take in part of the neighbours' states, so their weight in the filled states and at the Fermi level can be too high.", "The f shell of La is empty in the free atom, so its count is mixed in from other states, and its weight in the filled states and at the Fermi level depends much on the projection."], "structure": {"cell": {"a": 8.106, "c": 4.197}, "sites": [["Ca", "2a", 0, 0, 0], ["La", "4h", 0.1514, 0.6514, 0.5], ["As", "4g", 0.3437, 0.8437, 0]], "relaxed_in": "r²SCAN+rVV10", "starting_structure": "a calculated one from the Alexandria database"}, "values": {"filled_shells": {"La 5d": {"electrons_per_atom": 2.2, "centre_eV": null, "lower_mark_eV": null, "upper_mark_eV": -0.3}, "La 4f": {"electrons_per_atom": 0.2, "centre_eV": -1.87, "lower_mark_eV": -4.6, "upper_mark_eV": -0.3}, "As 4s": {"electrons_per_atom": 1.5, "centre_eV": -10.56, "lower_mark_eV": -10.9, "upper_mark_eV": -10.2}, "As 4p": {"electrons_per_atom": 4.0, "centre_eV": -2.62, "lower_mark_eV": -3.7, "upper_mark_eV": -1.6}}, "states_at_the_fermi_level_per_eV_per_atom": 0.31, "mean_states_per_eV_per_atom_in_ranges_from_the_fermi_level": {"−1.5 to 0 eV": 0.32, "−0.3 to 0 eV": 0.51, "0 to 0.3 eV": 0.28, "0 to 1.5 eV": 0.86}, "shares_at_the_fermi_level_percent": {"La 5d": 58, "Ca 3d": 15, "La 4f": 6, "As 4p": 6, "the rest": 15}, "states_at_the_fermi_level_per_eV_per_atom_of_its_element": {"Ca 3d": 0.23, "La 5d": 0.44, "La 4f": 0.048, "As 4s": 0.003, "As 4p": 0.045}}, "ground_state": {"method": "r²SCAN+rVV10", "program": "our DFT code", "energy_above_hull_meV_per_atom": 11, "magnetic_order": "none"}, "notes_on_the_results": {"notes": ["Part of La 5d lies far down, among the s bands, which pull its lower mark down to −7.3 eV, and can pull its centre too, which comes out at −2.30 eV, so neither is given as a value.", "Within 1.5 eV of the Fermi level the density of states, per eV and atom and averaged over about 0.1 eV, is highest (2.02) at +1.45 eV. Within 1.5 eV of the Fermi level it is lowest (0.028) at −1.20 eV."]}, "run_times": {"this_property": ["Our DFT code, r²SCAN+rVV10 single point with density of states, 2 runs (10 atoms, 225 k-points, 1,024-point k-mesh for the density of states): 25 to 31 s each on 16 vCPUs (AMD EPYC).", "Of these, the runs added for the analysis of the shells (methods run: r²SCAN+rVV10) used 8.3 vCPU-minutes.", "Of these, the runs added for the analysis of the Fermi level (methods run: r²SCAN+rVV10) used 6.7 vCPU-minutes.", "A calculation may also rest on runs that weren't added for it."]}}